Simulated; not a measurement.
{"formula": "NaIrCdH6", "space_group": "F-43m", "property": "spin–orbit splittings at the band edges", "method": {"name": "r²SCAN with spin–orbit coupling", "program": "dft", "known_error": "In our tests on 11 semiconductors with no atom heavier than tellurium, r²SCAN's split-off energies were typically 5% under the measured ones (in Carrier and Wei, arXiv:cond-mat/0403409), while its gaps are usually too narrow, and its spin splittings have had only one test against measurement (Sakano et al., arXiv:1205.3005)."}, "notes": ["The bands, and so the gap, were made self-consistent with spin–orbit coupling, with no atom moved.", "Coordinates of k are in the reciprocal axes of the conventional cell.", "The remaining notes are on the crystal's structure and ground state.", "The gap in r²SCAN is typically 20 to 30% too narrow, by our tests."], "values": {"r²SCAN_gap_without_the_coupling_eV": 3.96, "r²SCAN_gap_with_the_coupling_eV": 3.91, "valence_top_at": "near k = (0.42, 0.25, 0)", "conduction_bottom_at": "near k = (0.92, 0, 0)", "valence_spin_splitting_meV": 15, "conduction_spin_splitting_meV": 0}, "structure": {"cell": {"a": 6.949}, "sites": [["Na", "4a", 0, 0, 0], ["Ir", "4c", 0.25, 0.25, 0.25], ["Cd", "4b", 0.5, 0.5, 0.5], ["H", "24g", 0.0112, 0.25, 0.25]], "relaxed_in": "r²SCAN", "starting_structure": "a calculated one, made by putting other elements into a structure from the Materials Project or the Crystallography Open Database and relaxing it with the learned potential PET-OMat"}, "ground_state": {"method": "r²SCAN", "program": "dft", "energy_above_hull_meV_per_atom": 0, "magnetic_order": "none"}, "notes_on_the_results": {"notes": ["Without the coupling, neither edge is a threefold level that lies clear of the other bands, so no split-off energy is given.", "Spins at the valence edge: the band's two branches lie 15 meV apart. The edge is a valley away from the k-points at which time reversal makes them meet, so it has no linear coefficient. Of such points the band comes nearest to the edge at X, 75 meV lower, near which its branches part by 2αk, with α of 0.06 eV Å across [1 0 0] and next to nothing along it.", "Spins at the conduction edge: the band's two branches lie within 1 meV of each other. The edge lies 0.075 Å⁻¹ from X, where time reversal makes them meet, and 1.8 meV lower than the band there. That is more than the splitting, so the edge has been moved by something else, and no linear coefficient describes it. Close to X the band's branches part by 2αk, with α of 0.07 eV Å across [1 0 0] and next to nothing along it, which doesn't count as the edge's."]}, "run_times": {"this_property": ["r²SCAN+SOC single point with band energies (9 atoms, 5×5×5 k-mesh, with a search for the band edges over many further k-points): 6 s on 16 vCPUs (AMD EPYC)."]}}